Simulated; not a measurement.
{"formula": "Y2Co2Ni15", "space_group": "R-3m", "property": "orbital make-up of the electronic states", "method": {"name": "r²SCAN, with Löwdin's projections of the states", "program": "our DFT code", "known_error": "In our tests on 61 crystals, our DFT code and VASP agreed within 0.05 eV on a centre and 1 point on a share nine times in ten, but another choice of orbitals often changes a share by 10 to 60% of itself, and typically moves a centre by 0.1 eV, or by 0.3 for an early metal's d and 0.7 for a metal's p."}, "notes": ["Our DFT code projects the states on free atoms' orbitals, made orthogonal by Löwdin's method, and our own script averages over energy, so counts and shares are approximate.", "A shell's centre is the mean energy of the middle 80% of its filled states, over all its element's atoms, and its marks are the means around their 10% and 90% points. Its count includes its share of the bonds, so a formally empty shell has one too.", "Energies are from the Fermi level, and states are counted down to −12 eV, or −17 for Y 4d. A shell may have gaps between its marks, so its centre is a mean and needn't be a level. Weight in a distant band can pull a mark far out, and the centre too.", "Densities of states are of both spins, and are converged to about 5%, except beside narrow peaks and in dips. Those at the Fermi level are averaged over about 0.1 eV, so beside a steep edge they take in its tail.", "The rest of the states lies in shells that aren't named, such as most elements' outer s, or in no orbital, as between the atoms. Most metals' empty p shells aren't projected on, so their neighbours' counts and shares take in part of that weight.", "The d shell of Y is wide enough to take in part of the neighbours' states, so its weight in the filled states and at the Fermi level can be too high.", "The remaining notes are on the crystal's structure and ground state.", "r²SCAN puts the magnetic metals Cr, Fe and Co too low in energy beside many of their compounds, so one that has been made can seem unstable, most of all where that element is among its competing phases.", "r²SCAN can give a metal moments that are too large, or that the real one lacks, and can choose the wrong order."], "structure": {"cell": {"a": 8.219, "c": 11.98}, "sites": [["Y", "6c", 0, 0, 0.3412], ["Co", "6c", 0, 0, 0.0956], ["Ni", "9d", 0.5, 0, 0.5], ["Ni", "18f", 0.2937, 0, 0], ["Ni", "18h", 0.1657, 0.8343, 0.1775]], "relaxed_in": "r²SCAN", "starting_structure": "a calculated one from the Alexandria database"}, "values": {"filled_shells": {"Y 4d": {"electrons_per_atom": 2.3, "centre_eV": -2.88, "lower_mark_eV": -5.3, "upper_mark_eV": -0.9}, "Co 3d": {"electrons_per_atom": 7.7, "centre_eV": -2.77, "lower_mark_eV": -4.8, "upper_mark_eV": -0.7}, "Ni 3d": {"electrons_per_atom": 8.8, "centre_eV": -2.21, "lower_mark_eV": -4.0, "upper_mark_eV": -0.7}}, "states_at_the_fermi_level_per_eV_per_atom": 0.99, "mean_states_per_eV_per_atom_in_ranges_from_the_fermi_level": {"−1.5 to 0 eV": 1.78, "−0.3 to 0 eV": 1.08, "0 to 0.3 eV": 0.94, "0 to 1.5 eV": 0.69}, "shares_at_the_fermi_level_percent": {"Ni 3d": 74, "Co 3d": 13, "Y 4d": 3, "the rest": 9}, "states_at_the_fermi_level_per_eV_per_atom_of_its_element": {"Y 4d": 0.29, "Co 3d": 1.26, "Ni 3d": 0.93}}, "ground_state": {"method": "r²SCAN", "program": "our DFT code", "energy_above_hull_meV_per_atom": 29, "magnetic_order": "ferromagnetic"}, "notes_on_the_results": {"notes": ["Within 1.5 eV of the Fermi level the density of states, per eV and atom and averaged over about 0.1 eV, is highest (2.54) at −1.20 eV. Within 1.5 eV of the Fermi level it is lowest (0.45) at the upper end of that range."]}, "run_times": {"this_property": ["Our DFT code, r²SCAN single point with density of states (19 atoms, 6×6×6 k-mesh, 11×11×11 k-mesh for the density of states, spin-polarised): 4.5 min on 16 vCPUs (Intel Xeon)."]}}